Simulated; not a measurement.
{"formula": "MgBe2N2", "space_group": "P-3m1", "property": "band gap under pressure", "method": {"name": "r²SCAN, from cells of slightly less and more volume with the shape and atoms relaxed, at 0 K", "program": "dft", "known_error": "In our tests of r²SCAN on nine mostly stiff crystals without moments, the gap's dE/d ln V was on average 1.0 eV from the measured one and its dE/dP 7 meV per GPa, though a soft crystal's error per GPa can be many times that."}, "notes": ["The remaining notes are on the crystal's structure and ground state.", "The gap in r²SCAN is typically 20 to 30% too narrow, by our tests."], "values": {"gap_slope_with_pressure_meV_per_GPa": 16.0, "gap_slope_with_log_volume_eV": -3.17, "least_direct_gap_slope_with_log_volume_eV": -11.7, "hydrostatic_bulk_modulus_GPa": 198}, "structure": {"cell": {"a": 2.939, "c": 5.06}, "sites": [["Mg", "1a", 0, 0, 0], ["Be", "2d", "1/3", "2/3", 0.3721], ["N", "2d", "1/3", "2/3", 0.7226]], "relaxed_in": "r²SCAN", "starting_structure": "a measured one from the Crystallography Open Database"}, "ground_state": {"method": "r²SCAN", "program": "dft", "energy_above_hull_meV_per_atom": 0, "band_gap_eV": 4.78, "magnetic_order": "none"}, "notes_on_the_results": {"notes": ["With 2% less and more volume (steps of 0.02 in ln V), and the shape and atoms relaxed, the pressure changes by +4.11 and −3.81 GPa, which is a bulk modulus of 198 GPa. Each 1% of volume changes a by 0.33% and c by 0.34%.", "The r²SCAN gap changes by +63 meV when squeezed and by −64 meV when stretched, so dE/d ln V is −3.17 eV and dE/dP is 16.0 meV per GPa.", "The least direct gap changes by +235 meV when squeezed and by −231 meV when stretched, so its dE/d ln V is −11.67 eV and its dE/dP is 58.9 meV per GPa."]}, "run_times": {"this_property": ["r²SCAN relaxation in a fixed cell, 5 runs (5 atoms, 1,352 k-points): from 5 s (1 step) to 8 s (3 steps) on 4 vCPUs (AMD EPYC), summing to 36 s.", "r²SCAN single point with band energies, 3 runs (5 atoms, bands at 71 k-points): from 5 s (320 k-points) to 6 s (288 k-points) on 4 vCPUs (AMD EPYC), summing to 17 s.", "Together these used 3.5 vCPU-minutes."]}}